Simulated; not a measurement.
{"formula": "Ba2PbOs3O12", "space_group": "Cm", "property": "magnetic ground state among collinear orders", "method": {"name": "r²SCAN", "program": "dft", "known_error": "On oxides and halides that come out as metals without a U in our tests, it told rightly whether a magnet has a net moment or is an antiferromagnet in 25 of 44, and gave moments to 32 of 38 that have no magnetic order. Its competing phases and elements may have used any of our builds. Put on one zero, their energies agreed within 0.13 meV per atom in nine of ten, but about one magnetic run in fifty ended in another state."}, "notes": ["The moments are spins alone, and a site's is that within a sphere whose radius is about 0.4 of its atom's shortest bond. That holds only a third to three quarters of a 4d or 5d ion's spin.", "A label such as Os2 counts that element's sites, in the structure's order.", "The values with spin–orbit coupling rest on a further run, with no atom moved and the spins started along c. All the others leave it out.", "Without a U, r²SCAN can turn an insulating oxide or halide with moments into a metal.", "The magnetic orders were compared without spin–orbit coupling, which is strong on Os, and can change which is lowest.", "r²SCAN can give a metal moments that are too large, or that the real one lacks, and can choose the wrong order."], "caution": "Some of these results are doubtful; see the notes after them.", "structure": {"cell": {"a": 11.851, "b": 7.275, "c": 7.211, "beta": 123.3}, "sites": [["Ba", "2a", 0, 0, 0], ["Ba", "2a", 0.1765, 0, 0.6898], ["Pb", "2a", 0.5865, 0, 0.3438], ["Os", "2a", 0.595, 0, 0.8688], ["Os", "4b", 0.3463, 0.2514, 0.3734], ["O", "2a", 0.3579, 0, 0.2969], ["O", "2a", 0.4523, 0, 0.8916], ["O", "2a", 0.695, 0, 0.7505], ["O", "2a", 0.8372, 0, 0.4596], ["O", "4b", 0.1806, 0.291, 0.0563], ["O", "4b", 0.212, 0.1936, 0.4172], ["O", "4b", 0.4385, 0.3076, 0.2467], ["O", "4b", 0.4977, 0.23, 0.6649]], "relaxed_in": "r²SCAN", "starting_structure": "a calculated one from the Alexandria database"}, "values": {"magnetic_order": "antiferromagnetic", "kind_of_order_is_decided_in_this_method": false, "net_moment_μB_per_formula_unit": 0.0, "site_moments_μB": {"Os2": [0.38, -0.38], "O4": [0.04, -0.04], "O1": [0.1, -0.1], "O6": [0.06, -0.06], "O7": [0.1, -0.1]}, "with_spin_orbit": {"sizes_of_spin_moments_μB": {"Os": {"from": 0.01, "to": 0.36}}}, "without_it_on_the_same_k_points": {"sizes_of_spin_moments_μB": {"Os": {"from": 0.01, "to": 0.38}}}, "list_of_orders": [{"order": "parallel spins", "energy_meV_per_magnetic_atom": 0}, {"order": "spins opposed in all of the Os–Os pairs at 5.91 Å, none at 6.31 Å and all at 6.95 Å", "energy_meV_per_magnetic_atom": 12.8}, {"order": "the ground state's order (spins opposed in none of the Os–Os pairs at 5.91 Å, all at 6.31 Å and 1/3 at 6.95 Å)", "energy_meV_per_magnetic_atom": 24}, {"order": "spins opposed in 2/3 of the Os–Os pairs at 6.95 Å (0.4 μB on only 1/3 of the Os)", "energy_meV_per_magnetic_atom": 37}]}, "ground_state": {"method": "r²SCAN", "program": "dft", "energy_above_hull_meV_per_atom": 44}, "notes_on_the_results": {"notes": ["By their coarse meshes of k-points, the list's energies can be several meV off.", "The crystal's relaxation began in space group R-3m with 18 atoms in the primitive cell, and didn't keep that symmetry.", "The magnetic order is undecided, since a start with parallel spins from this structure ends lower. The values are for the lowest order that the search found. Spins are parallel out to 5.93 Å, and opposed in all of the Os2–Os2 pairs at 6.34 Å and in none at 6.95 Å. The spins form alternating (001) layers, 6.0 Å apart. The pairs that O bridges at over 140° are Os–O–Os at 3.66 Å (142°), all parallel.", "This is the lowest state, but for one that is told of below, found from seven collinear starts. The list's distances and energies, per magnetic atom, are from rougher runs with fewer k-points, on the structure relaxed from parallel spins. With the two compared states relaxed and with the full k-points, this state lies 51 meV per magnetic atom below parallel spins. The list leaves out the state without moments, which lies at +84. The atoms that count as magnetic here are 2/3 of the Os.", "This order ends lower than in the list, after a relaxation that strains the crystal by up to 3.7% and shifts atoms by up to 0.53 Å.", "A start with parallel spins that is relaxed from this order's structure ends 2.3 meV per magnetic atom below it, whether or not its spins stayed parallel, which leaves the order in doubt. So the larger difference holds a change of structure, and isn't only a coupling of the spins.", "Spin–orbit coupling takes the ground state's density of states at the Fermi level from 0.07 to 0.15 per eV per atom."]}}